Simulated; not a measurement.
{"formula": "TaCo5", "space_group": "Cmmm", "property": "plasma frequency and Fermi velocity", "method": {"name": "r²SCAN", "program": "The DFT code and BoltzTraP2 26.3.1", "known_error": "In our tests on 28 metals, its plasma frequencies missed the measured ones by 13% in the median and were mostly too high, most of all in the magnets Fe and FeSn, at 1.7 and 2.6 times the measured."}, "notes": ["BoltzTraP2 interpolated the bands from 469 irreducible k-points. The sums over the Fermi surface are at 300 K, without spin–orbit coupling. The plasma frequency is Drude's, unscreened. All electrons are taken to have one mean free path λ, which isn't calculated. Correlations that make electrons heavier are left out.", "These are the figures of the magnetic order that is given, and can change much with that order.", "The remaining notes are on the crystal's structure and ground state.", "r²SCAN puts the magnetic metals Cr, Fe and Co too low in energy beside many of their compounds, so one that has been made can seem unstable, most of all where that element is among its competing phases.", "r²SCAN can give a metal moments that are too large, or that the real one lacks, and can choose the wrong order."], "structure": {"cell": {"a": 3.558, "b": 10.997, "c": 3.574}, "sites": [["Ta", "2a", 0, 0, 0], ["Co", "2c", 0.5, 0, 0.5], ["Co", "4i", 0, 0.3246, 0], ["Co", "4j", 0, 0.1747, 0.5]], "relaxed_in": "r²SCAN", "starting_structure": "a calculated one from the Alexandria database"}, "values": {"plasma_frequency_eV": 3.92, "rms_fermi_velocity_1e5_m_per_s": 3.49, "resistivity_times_mean_free_path_1e-16_ohm_m2": 12.9, "lowest_plasma_frequency_eV": 2.82, "highest_plasma_frequency_eV": 4.62, "resistivity_times_mean_free_path_along_best_axis_1e-16_ohm_m2": 9.67, "resistivity_times_mean_free_path_along_worst_axis_1e-16_ohm_m2": 26.1, "spin_polarisation_of_current_percent": 3}, "ground_state": {"method": "r²SCAN", "program": "dft", "energy_above_hull_meV_per_atom": 62, "magnetic_order": "ferromagnetic"}, "notes_on_the_results": {"notes": ["The plasma frequency is 4.62 eV along c, 4.09 along a and 2.82 along b, with a root mean square of 3.92.", "The resistivity times λ is 9.67 × 10⁻¹⁶ Ω m² along c, 11.1 along a and 26.1 along b, with a harmonic mean of 12.9.", "The mean plasma frequency is 2.81 eV for the majority spin and 2.73 eV for the minority spin, which add in squares. In these sums the two spins have 0.11 and 0.45 states per eV and atom, with root-mean-square velocities of 5.76 and 2.70 × 10⁵ m/s. With one relaxation time, the current's spin polarisation is 3%, in favour of the majority spin."]}, "run_times": {"this_property": ["r²SCAN single point with band energies, 3 runs (6 atoms, 1,344 k-points, spin-polarised): from 17 s (bands at 320 k-points) to 23 s (bands at 469 k-points) on 16 vCPUs (Intel Xeon), summing to 63 s.", "BoltzTraP2, band interpolation and Boltzmann transport, 2 runs (6 atoms, 14 bands): 18 s (170 irreducible k-points) and 18 s (469 irreducible k-points) on 4 vCPUs (AMD EPYC).", "Together these used 19 vCPU-minutes."]}}